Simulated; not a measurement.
{"formula": "YSc5", "space_group": "R32", "property": "plasma frequency and Fermi velocity", "method": {"name": "r²SCAN", "program": "The DFT code and BoltzTraP2 26.3.1", "known_error": "In our tests on 28 metals, its plasma frequencies missed the measured ones by 13% in the median and were mostly too high, most of all in the magnets Fe and FeSn, at 1.7 and 2.6 times the measured."}, "notes": ["BoltzTraP2 interpolated the bands from 366 irreducible k-points. The sums over the Fermi surface are at 300 K, without spin–orbit coupling. The plasma frequency is Drude's, unscreened. All electrons are taken to have one mean free path λ, which isn't calculated. Correlations that make electrons heavier are left out.", "These are the figures of the magnetic order that is given, and can change much with that order.", "The remaining notes are on the crystal's structure and ground state.", "r²SCAN can give a metal moments that are too large, or that the real one lacks, and can choose the wrong order."], "values": {"plasma_frequency_eV": 2.51, "rms_fermi_velocity_1e5_m_per_s": 2.77, "resistivity_times_mean_free_path_1e-16_ohm_m2": 23.1, "lowest_plasma_frequency_eV": 2.23, "highest_plasma_frequency_eV": 3.0, "resistivity_times_mean_free_path_along_best_axis_1e-16_ohm_m2": 16.1, "resistivity_times_mean_free_path_along_worst_axis_1e-16_ohm_m2": 29.6, "spin_polarisation_of_current_percent": 13}, "structure": {"cell": {"a": 5.803, "c": 16.267}, "sites": [["Y", "3a", 0, 0, 0], ["Sc", "6c", 0, 0, 0.3317], ["Sc", "9e", 0.6741, 0, 0.5]], "relaxed_in": "r²SCAN", "starting_structure": "a calculated one from the Alexandria database"}, "ground_state": {"method": "r²SCAN", "program": "dft", "energy_above_hull_meV_per_atom": 28, "magnetic_order": "ferromagnetic"}, "notes_on_the_results": {"notes": ["The plasma frequency is 2.23 eV in the ab plane and 3.00 along c, with a root mean square of 2.51.", "The resistivity times λ is 29.6 × 10⁻¹⁶ Ω m² in the ab plane and 16.1 along c, with a harmonic mean of 23.1.", "The mean plasma frequency is 1.88 eV for the majority spin and 1.66 eV for the minority spin, which add in squares. In these sums the two spins have 0.33 and 0.50 states per eV and atom, with root-mean-square velocities of 3.29 and 2.36 × 10⁵ m/s. With one relaxation time, the current's spin polarisation is 13%, in favour of the majority spin."]}, "run_times": {"this_property": ["r²SCAN single point with band energies, 5 runs (6 atoms, 864 k-points, spin-polarised): from 22 s (bands at 55 k-points) to 41 s (bands at 320 k-points) on 16 vCPUs (AMD EPYC), summing to 2.5 min.", "BoltzTraP2, band interpolation and Boltzmann transport, 3 runs (6 atoms, 14 bands): from 5 s (55 irreducible k-points) to 6 s (366 irreducible k-points) on 4 vCPUs (AMD EPYC), summing to 17 s.", "Together these used 41 vCPU-minutes."]}}